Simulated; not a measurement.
{"formula": "BiMnO4", "space_group": "I4_1md", "property": "orbital make-up of the electronic states", "method": {"name": "r²SCAN+U (U = 1.7 eV on Mn), with Löwdin's projections of the states", "program": "our DFT code", "known_error": "In our tests on eleven compounds of Cr to Ni, VASP's U, which acts on other orbitals than our DFT code's, gave the d states 1 to 9 points more of the valence edge, in one made the lowest empty state another band's, and moved the d states' centre up by up to 0.4 eV and the anion's p down by up to 0.6 in the five where those were compared, while another choice of orbitals often changes a share by 10 to 60% of itself."}, "notes": ["Our DFT code projects the states on free atoms' orbitals, made orthogonal by Löwdin's method, and our own script averages over energy, so counts and shares are approximate.", "A shell's centre is the mean energy of the middle 80% of its filled states, over all its element's atoms, and its marks are the means around their 10% and 90% points. Its count includes its share of the bonds, so a formally empty shell has one too.", "What a shell has below the lowest energy that is counted, as in the 2s bands of N, O and F, is left out, so its count can be short.", "Energies are from the Fermi level, and states are counted down to −12 eV, or −17 for Bi 6s. A shell may have gaps between its marks, so its centre is a mean and needn't be a level. Weight in a distant band can pull a mark far out, and the centre too.", "The U lowers the filled states of the shell that it acts on and raises the empty ones, so these figures depend on its size.", "Densities of states are of both spins, and are converged to about 5%, except beside narrow peaks and in dips. Those at the Fermi level are averaged over about 0.1 eV, so beside a steep edge they take in its tail.", "The rest of the states lies in shells that aren't named, such as most elements' outer s, or in no orbital, as between the atoms. Most metals' empty p shells aren't projected on, so their neighbours' counts and shares take in part of that weight.", "These states are calculated without spin–orbit coupling, which would split Bi 6p.", "The remaining notes are on the crystal's structure and ground state.", "r²SCAN+U can choose the wrong magnetic order, or give one to a crystal that really has none."], "caution": "The crystal's structure or ground state is in some doubt; see the notes after the results.", "structure": {"cell": {"a": 6.835, "c": 6.285}, "sites": [["Mn", "4a", 0, 0, 0], ["Bi", "4a", 0, 0, 0.4889], ["O", "8b", 0, 0.1886, 0.7573], ["O", "8b", 0, 0.1915, 0.2268]], "relaxed_in": "r²SCAN+U (U = 1.7 eV on Mn)", "starting_structure": "a guess, made by putting other elements into a structure that a learned potential had relaxed, and scaling its cell"}, "values": {"filled_shells": {"Mn 3d": {"electrons_per_atom": 4.9, "centre_eV": -4.12, "lower_mark_eV": -6.1, "upper_mark_eV": -1.3}, "Bi 6s": {"electrons_per_atom": 1.1, "centre_eV": -10.16, "lower_mark_eV": -11.2, "upper_mark_eV": -6.1}, "Bi 6p": {"electrons_per_atom": 1.1, "centre_eV": -5.49, "lower_mark_eV": -6.9, "upper_mark_eV": -3.2}, "O 2p": {"electrons_per_atom": 5.0, "centre_eV": -3.71, "lower_mark_eV": -6.5, "upper_mark_eV": -1.8}}, "states_at_the_fermi_level_per_eV_per_atom": 0.11, "mean_states_per_eV_per_atom_in_ranges_from_the_fermi_level": {"−1.5 to 0 eV": 0.17, "−0.3 to 0 eV": 0.13, "0 to 0.3 eV": 0.048, "0 to 1.5 eV": 0.25}, "shares_at_the_fermi_level_percent": {"O 2p": 50, "Mn 3d": 28, "Bi 6s": 12, "Bi 6p": 2, "the rest": 8}, "states_at_the_fermi_level_per_eV_per_atom_of_its_element": {"Mn 3d": 0.19, "Bi 6s": 0.082, "Bi 6p": 0.013, "O 2p": 0.085}}, "ground_state": {"method": "r²SCAN+U", "program": "our DFT code", "energy_above_hull_meV_per_atom": 135, "magnetic_order": "ferromagnetic", "kind_of_order_is_decided_in_this_method": false}, "notes_on_the_results": {"notes": ["Within 1.5 eV of the Fermi level the density of states, per eV and atom and averaged over about 0.1 eV, is highest (0.76) at the lower end of that range. Within 1.5 eV of the Fermi level it is lowest (0.031) at +0.20 eV.", "The remaining notes are on the crystal's structure and ground state.", "The electrons with a U may settle in several states, and this is the lowest that a search found in this cell.", "The crystal comes out as a metal with its U, which suits insulators: a U favours moments, and an order of charges or orbitals that would open a gap can be missed."]}, "run_times": {"this_property": ["Our DFT code, r²SCAN+U single point with density of states (12 atoms, 8×8×8 k-mesh, 14×14×14 k-mesh for the density of states, spin-polarised): 66 s on 16 vCPUs (AMD EPYC)."]}}